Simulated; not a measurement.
{"formula": "BaSrCuTe3", "space_group": "Cmcm", "property": "plasma frequency and Fermi velocity", "method": {"name": "r²SCAN+rVV10", "program": "The DFT code and BoltzTraP2 26.3.1", "known_error": "In our tests on 28 metals, its plasma frequencies missed the measured ones by 13% in the median and were mostly too high, most of all in the magnets Fe and FeSn, at 1.7 and 2.6 times the measured."}, "notes": ["BoltzTraP2 interpolated the bands from 258 irreducible k-points. The sums over the Fermi surface are at 300 K, without spin–orbit coupling. The plasma frequency is Drude's, unscreened. All electrons are taken to have one mean free path λ, which isn't calculated. Correlations that make electrons heavier are left out."], "values": {"plasma_frequency_eV": 1.71, "rms_fermi_velocity_1e5_m_per_s": 2.72, "resistivity_times_mean_free_path_1e-16_ohm_m2": 46.7, "lowest_plasma_frequency_eV": 0.93, "highest_plasma_frequency_eV": 2.42, "resistivity_times_mean_free_path_along_best_axis_1e-16_ohm_m2": 24.5, "resistivity_times_mean_free_path_along_worst_axis_1e-16_ohm_m2": 156}, "structure": {"cell": {"a": 4.571, "b": 13.893, "c": 12.552}, "sites": [["Ba", "4c", 0, 0.2556, 0.25], ["Sr", "4a", 0, 0, 0], ["Cu", "4c", 0, 0.5443, 0.25], ["Te", "4c", 0, 0.95, 0.25], ["Te", "8f", 0, 0.3457, 0.5765]], "relaxed_in": "r²SCAN+rVV10", "starting_structure": "a calculated one from the Alexandria database"}, "ground_state": {"method": "r²SCAN+rVV10", "program": "dft", "energy_above_hull_meV_per_atom": 97, "magnetic_order": "none"}, "notes_on_the_results": {"notes": ["The plasma frequency is 2.42 eV along a, 1.44 along b and 0.93 along c, with a root mean square of 1.71. On their own k-mesh, these sums have 0.50 states per eV and atom at the Fermi level.", "The resistivity times λ is 24.5 × 10⁻¹⁶ Ω m² along a, 58.9 along b and 156 along c, with a harmonic mean of 46.7."]}, "run_times": {"this_property": ["r²SCAN+rVV10 single point with band energies, 5 runs (12 atoms, 108 k-points): from 9 s (bands at 50 k-points) to 71 s (bands at 320 k-points) on 16 vCPUs, summing to 2.7 min.", "BoltzTraP2, band interpolation and Boltzmann transport, 3 runs (12 atoms, 7 bands): from 2 s (50 irreducible k-points) to 2 s (258 irreducible k-points) on 4 vCPUs (Intel Xeon), summing to 6 s.", "Together these used 44 vCPU-minutes."]}}